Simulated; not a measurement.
{"formula": "Sc2HfGa9", "space_group": "P4/mmm", "property": "orbital make-up of the electronic states", "method": {"name": "r²SCAN, with Löwdin's projections of the states", "program": "our DFT code", "known_error": "In our tests on 61 crystals, our DFT code and VASP agreed within 0.05 eV on a centre and 1 point on a share nine times in ten, but another choice of orbitals often changes a share by 10 to 60% of itself, and typically moves a centre by 0.1 eV, or by 0.3 for an early metal's d and 0.7 for a metal's p."}, "notes": ["Our DFT code projects the states on free atoms' orbitals, made orthogonal by Löwdin's method, and our own script averages over energy, so counts and shares are approximate.", "A shell's centre is the mean energy of the middle 80% of its filled states, over all its element's atoms, and its marks are the means around their 10% and 90% points. Its count includes its share of the bonds, so a formally empty shell has one too.", "Energies are from the Fermi level, and states are counted down to −17 eV. A shell may have gaps between its marks, so its centre is a mean and needn't be a level. Weight in a distant band can pull a mark far out, and the centre too.", "Densities of states are of both spins, and are converged to about 5%, except beside narrow peaks and in dips. Those at the Fermi level are averaged over about 0.1 eV, so beside a steep edge they take in its tail.", "The rest of the states lies in shells that aren't named, such as most elements' outer s, or in no orbital, as between the atoms. Most metals' empty p shells aren't projected on, so their neighbours' counts and shares take in part of that weight.", "The d shell of Sc is wide enough to take in part of the neighbours' states, so its weight in the filled states and at the Fermi level can be too high.", "These states are calculated without spin–orbit coupling, which would split Hf 5d."], "structure": {"cell": {"a": 4.073, "c": 12.206}, "sites": [["Sc", "2g", 0, 0, 0.3321], ["Hf", "1a", 0, 0, 0], ["Ga", "1c", 0.5, 0.5, 0], ["Ga", "2e", 0, 0.5, 0.5], ["Ga", "2h", 0.5, 0.5, 0.3334], ["Ga", "4i", 0, 0.5, 0.1672]], "relaxed_in": "r²SCAN", "starting_structure": "a calculated one from the Alexandria database"}, "values": {"filled_shells": {"Sc 3d": {"electrons_per_atom": 2.1, "centre_eV": -2.36, "lower_mark_eV": -6.4, "upper_mark_eV": -0.4}, "Hf 5d": {"electrons_per_atom": 3.3, "centre_eV": -3.03, "lower_mark_eV": -7.1, "upper_mark_eV": -0.7}, "Ga 4s": {"electrons_per_atom": 1.1, "centre_eV": -6.56, "lower_mark_eV": -10.3, "upper_mark_eV": -2.0}, "Ga 4p": {"electrons_per_atom": 2.1, "centre_eV": -4.05, "lower_mark_eV": -8.9, "upper_mark_eV": -1.0}}, "states_at_the_fermi_level_per_eV_per_atom": 0.36, "mean_states_per_eV_per_atom_in_ranges_from_the_fermi_level": {"−1.5 to 0 eV": 0.32, "−0.3 to 0 eV": 0.39, "0 to 0.3 eV": 0.28, "0 to 1.5 eV": 0.4}, "shares_at_the_fermi_level_percent": {"Ga 4p": 42, "Ga 4s": 22, "Sc 3d": 21, "Hf 5d": 12, "the rest": 4}, "states_at_the_fermi_level_per_eV_per_atom_of_its_element": {"Sc 3d": 0.45, "Hf 5d": 0.5, "Ga 4s": 0.1, "Ga 4p": 0.2}}, "ground_state": {"method": "r²SCAN", "program": "our DFT code", "energy_above_hull_meV_per_atom": 9, "magnetic_order": "none"}, "notes_on_the_results": {"notes": ["Within 1.5 eV of the Fermi level the density of states, per eV and atom and averaged over about 0.1 eV, is highest (0.50) at +0.95 eV. Within 1.5 eV of the Fermi level it is lowest (0.26) at +0.15 eV."]}, "run_times": {"this_property": ["Our DFT code, r²SCAN single point with density of states (12 atoms, 243 k-points, 1,536-point k-mesh for the density of states): 21 s on 16 vCPUs (AMD EPYC)."]}}